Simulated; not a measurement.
{"formula": "SrCu5In", "space_group": "I-4m2", "property": "optical response and colour of a metal", "method": {"name": "r²SCAN", "program": "dft", "known_error": "In our tests on 21 metals, its reflectance near 633 nm missed the measured one by 4 percentage points in the median, but by 19 to 28 in copper, TiN and AuAl₂, and in an earlier test by 38 in VN."}, "notes": ["The spectrum is that of independent particles, without local fields or spin–orbit coupling. The free electrons' damping isn't calculated, but taken as 0.1 eV. The transitions between bands are smeared by 0.1 eV, and their lifetimes, which would smooth peaks and dips, are left out.", "A reflectance is a flat surface's at normal incidence, and the colour is that of its mirror reflection in daylight. They and ε are means over polarisations. The film is free-standing and has that mean ε, and the sunlight is AM1.5G. The sphere is far smaller than the wavelength, and a value for a range is a mean over photon energy.", "r²SCAN puts the filled d bands of Cu too high, so any transitions from them begin too low, in a true metal by some tenths of an eV.", "The lowest plasmon is taken as the first energy at which ε₁ rises through zero with an ε₂ under 2, or under 5 if that zero is sharp. The strongest peak of energy loss can lie far higher. Over 8 eV ε₁ often grazes zero, so the plasmon can be many eV wide, and another zero could have counted. Its energy hasn't been tested against measurement."], "structure": {"cell": {"a": 6.629, "c": 5.213}, "sites": [["Sr", "2a", 0, 0, 0], ["Cu", "2c", 0, 0.5, 0.25], ["Cu", "8g", 0.3153, 0.3153, 0], ["In", "2d", 0, 0.5, 0.75]], "relaxed_in": "r²SCAN", "starting_structure": "a guess, made by putting other elements into another crystal's structure, and relaxing or resizing it with learned potentials"}, "values": {"unscreened_plasma_energy_of_free_electrons_eV": 4.65, "least_unscreened_plasma_energy_over_polarisations_eV": 4.42, "polarisation_of_plasmon_and_onset": "none, as they are those of the mean ε", "lowest_plasmon_eV": 11.53, "interband_onset_eV": null, "reflectance_percent": {"450 nm": 50, "550 nm": 62, "633 nm": 73, "650 nm": 75}, "permittivity_at_633_nm": {"ε1": -13, "ε2": 11}, "interband_ε2": {"0.5 eV": 113, "0.75 eV": 57, "1 eV": 34, "1.25 eV": 29, "1.5 eV": 28, "2 eV": 9.8, "3 eV": 9.2, "5 eV": 4.8}, "plasmonic_quality_−ε1/ε2_at_633_nm": 1.2, "colour_CIELAB": {"L*": 83, "a*": 6, "b*": 12, "C*": 13}, "sunlight_absorbed_by_an_opaque_piece_percent": 30, "daylight_through_a_10_nm_film_percent": 39, "width_of_hyperbolic_range_eV": 0.0, "absorption_of_a_small_sphere_in_water_um2_per_um3": {"400 to 700 nm": 25, "700 to 1350 nm": 3.4}, "mean_interband_ε2_from_800_to_2500_nm": 45}, "ground_state": {"method": "r²SCAN", "program": "dft", "energy_above_hull_meV_per_atom": 137, "magnetic_order": "none"}, "notes_on_the_results": {"notes": ["The free electrons' plasma energy is 4.65 eV (4.8 across c and 4.4 along c). With the transitions between bands, the lowest plasmon lies at 11.53 eV, where the mean ε₁ rises through zero and ε₂, with the free electrons' part, is 1.2.", "The mean ε₂ of the transitions between bands is already over 1 at 0.3 eV, the lowest energy that is looked at, so no onset is given. A clear window, in which it stays under 1 just above the plasmon, is looked for only where the plasmon lies under 5 eV.", "At 633 nm, depending on the polarisation, it reflects 73% across c and 75% along c, a contrast of 2 points.", "The absorption of a small sphere of it in water has no strong, clear peak between 0.5 and 5 eV, but rises to 103 μm² per μm³ by 5 eV. The sphere's plasmon needs ε₁ near −3.5 and a small ε₂.", "From 1.17 eV to 1.34 eV, ε₁ is negative for one polarisation and positive for another. But to count as hyperbolic it has to be larger in size than ε₂ in both, and no such range is 0.05 eV wide. Within that stretch it comes nearest at 1.24 eV, where ε is −31 + 27i across c and 4.6 + 36i along c."]}, "run_times": {"this_property": ["r²SCAN single point with independent-particle optics (7 atoms, 500 k-points, 250-point k-mesh for the optics, 100 bands, k·p interpolation between the k-points): 90 s on 4 vCPUs (Intel Xeon)."]}}